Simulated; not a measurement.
{"formula": "CaTa4O11", "space_group": "P6_322", "property": "each d shell's own U and V, and the gap and moments with them", "method": {"name": "linear response for U and V in r²SCAN, starting from the crystal as relaxed in r²SCAN", "program": "dft", "settings": {"element": "Ta"}, "run_in": "r²SCAN+U+V", "as_run": ["The DFT code calculated U and V by linear response in r²SCAN, without spin and with no atom moved, and repeated that until they were self-consistent."], "by_quantity": ["band gap: r²SCAN with its own U and V"], "in_general": "U, the repulsion within a d shell, and V, that with the ligands' p shells, come from their occupations' response to shifted levels, self-consistently in r²SCAN, on the ground state's structure and magnetic order. A U belongs to its functional and orbitals, here the 2+ ions'. Gaps missed measured ones by 0.4 eV on average in chlorides, bromides and chalcogenides, and 1 in oxides. MnF₂'s is over 3 eV too narrow. The DFT code calculates the states, their responses and each U and V. Our own scripts take means, gaps and orbitals' shares from its outputs, and the middle of any V that it gives only as a range.", "caveats": ["U and V are calculated, but the orbitals on which they act were chosen here partly for giving gaps nearer to some measured ones, perhaps including this crystal's."]}, "notes": ["The DFT code calculated U and V by linear response in r²SCAN, without spin and with no atom moved, and repeated that until they were self-consistent."], "structure": {"cell": {"a": 6.222, "c": 12.287}, "sites": [["Ca", "2c", "1/3", "2/3", 0.25], ["Ta", "2d", "1/3", "2/3", 0.75], ["Ta", "6g", 0.6414, 0, 0], ["O", "4f", "1/3", "2/3", 0.034], ["O", "6g", 0.2457, 0, 0], ["O", "12i", 0.0545, 0.4343, 0.6557]], "relaxed_in": "r²SCAN", "starting_structure": "a measured one from the Crystallography Open Database"}, "values": {"mean_U_by_linear_response_in_r²SCAN_in_eV": 3.81, "mean_V_to_the_ligands_by_linear_response_in_r²SCAN_in_eV": 1.09, "band_gap_by_r²SCAN+U+V_in_eV": 4.93, "band_gap_by_r²SCAN+U_with_its_own_U_and_no_V_in_eV": 4.66, "largest_moment_of_an_atom_by_r²SCAN+U+V_in_μB": 0}, "notes_on_the_results": {"notes": ["U: Ta1 3.92 and Ta2 3.78 eV. V: Ta–O 1.19 eV at 1.96 Å and 0.70 eV at 2.46 Å, with 0.99 to 1.24 eV at lengths between.", "Raising the d levels of one Ta atom drives electrons out of its shell at 0.302 per eV with the potential held, and at 0.156 once the other electrons have responded, on average over the Ta atoms. U is roughly the difference of those two rates' reciprocals.", "Occupations of the natural d orbitals, out of 1: Ta1, 2.52 electrons, 0.32 × 2, 0.22 × 2, 0.19 of each spin; Ta2, 2.53 electrons, 0.32, 0.30, 0.21 × 3 of each spin.", "Band gap: U and V give 4.93 eV, the same U alone gives 4.66 eV, and plain r²SCAN gives 4.08 eV.", "Within 0.3 eV of the k-mesh's band edges, the valence band is 97% O p, and the conduction band 86% Ta d and 10% O p. Here d is counted on the 2+ ions' orbitals."]}, "run_times": {"this_calculation": ["r²SCAN+U+V self-consistent Hubbard parameters by DFPT with ground states and bands (32 atoms, 4 k-points, 4-point q-mesh): 8.4 min on 16 vCPUs (AMD EPYC)."]}}